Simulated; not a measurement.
{"formula": "Na2Sn(OH)6", "space_group": "R-3", "property": "effective masses", "method": {"name": "r²SCAN+rVV10 without spin–orbit coupling or phonons, as the bare bands' conductivity masses, averaged over each edge's carriers at 300 K", "program": "The DFT code and BoltzTraP2 26.3.1", "known_error": "We have no test on bands as narrow as its holes', whose masses depend strongly on the functional, and whose real carriers often hop as small polarons, while in our tests the electrons' masses of 12 semiconductors were 8% off HSE06's."}, "notes": ["A carrier's mass is the harmonic mean over directions.", "The distance to the next band is the least at one k-point, among the states within 0.1 eV of the edge.", "Coordinates of k are in the reciprocal axes of the conventional cell.", "The remaining notes are on the crystal's structure and ground state.", "A real form can lie above another if it is made at high pressure or temperature. DFT can also misrank two forms, as r²SCAN puts rutile above anatase, and hcp Co above bcc.", "The gap in r²SCAN+rVV10 is typically 20 to 30% too narrow, by our tests."], "values": {"electron_mass_mₑ": 0.45, "electron_masses_by_direction_mₑ": {"in the ab plane": 0.44, "along c": 0.5}, "electron_density_of_states_mass_mₑ": 0.45, "effective_density_of_conduction_states_at_300_K_per_cm3": 7.5e+18, "conduction_bottom_at": "Γ", "distance_to_the_next_conduction_band_eV": 4.16, "hole_mass_mₑ": 8.1, "hole_masses_by_direction_mₑ": {"in the ab plane": 7.2, "along c": 11}, "hole_density_of_states_mass_mₑ": 20, "effective_density_of_valence_states_at_300_K_per_cm3": 2.2e+21, "valence_top_at": "zone-boundary point k = (0, 0.5, 1)", "distance_to_the_next_valence_band_eV": 0.16}, "structure": {"cell": {"a": 5.875, "c": 13.922}, "sites": [["Na", "6c", 0, 0, 0.333], ["Sn", "3a", 0, 0, 0], ["O", "18f", 0.0017, 0.296, 0.0813], ["H", "18f", 0.039, 0.2787, 0.1476]], "relaxed_in": "r²SCAN+rVV10", "starting_structure": "a measured one from the Crystallography Open Database"}, "ground_state": {"method": "r²SCAN+rVV10", "program": "dft", "energy_above_hull_meV_per_atom": 8, "magnetic_order": "none"}, "notes_on_the_results": {"notes": ["The remaining notes are on the crystal's structure and ground state.", "The crystal lies 8 meV per atom above another structure of this formula, one from OQMD in space group P-3."]}, "run_times": {"this_property": ["r²SCAN+rVV10 single point with band energies, 5 runs (15 atoms, 4×4×4 k-mesh): from 5 s (bands at 60 k-points) to 10 s (bands at 320 k-points) on 16 vCPUs (AMD EPYC), summing to 36 s.", "r²SCAN+rVV10 single point with band energies (15 atoms, 4×4×4 k-mesh, bands at 28 k-points): 8 s on 4 vCPUs (AMD EPYC).", "BoltzTraP2, band interpolation and Boltzmann transport (15 atoms, 5 bands, 441 irreducible k-points): 30 s on 4 vCPUs (AMD EPYC).", "Together these used 12 vCPU-minutes."]}}